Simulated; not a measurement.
{"material": "amorphous SiO₂/largely crystalline HfO₂ with an oxide layer of 75% Sc and 25% Gd", "family": "dipole layers between amorphous silica and largely crystalline hafnia", "design": {"dopant": "Sc", "codopant": "Gd", "share": 25}, "added_cations_1e14_per_cm2": {"Gd": 1.81, "Sc": 5.44}, "method": "Learned potentials made this structure. NEP89 quenched the two films, and PET-MAD relaxed them, and then, with every mass set to 25 u, melted the middle of the stack at 5000 K, held it at 3200 K for 4.5 ps, cooled it to 1400 K in 9 ps and then to 100 K, and relaxed it. r²SCAN in VASP at 420 eV (PAW, Γ point, dipole correction) then relaxed it for up to 12 steps, towards 0.12 eV/Å. Atoms tagged 0 stayed where the potentials put them, and those tagged 2 moved as one body. A threshold shift is the vacuum step of a blank, which is the same stack with a layer of HfO₂, less this stack's. The learned potential is poor for open 4f shells, so it melted Y in place of Gd, and only the DFT relaxation tells the two apart. There Gd is trivalent, with its 4f electrons held in the core, so their levels are left out of the gap. Our DFT code has no PAW file of Eu, Gd or Yb with 4f in the core, so VASP calculated these cells. The undoped ones are our DFT code's.", "check_against_measurements": "This method missed its check: for six elements, differences between mean shifts were 0.32 V off, where 0.25 was allowed and predicting no change gives 0.44. That supports a large change's direction, and not its size. The other quantities are unchecked. Measured with Gd alone, in other stacks: about −0.35 V from a cap of unknown dose, though +0.11 V without the gate's silicon overlayer (Caraveo-Frescas et al., Applied Physics Letters, 2012). Measured with Sc alone, in other stacks: −0.05 V for a whole film of its oxide, with fixed charge taken out (Adachi et al., ECS Transactions 11(4), 157, 2007).", "limits": "There is no silicon channel, gate metal or fixed charge, and the layer was put at the interface by hand. The potentials have no explicit long-range electrostatics. PET-MAD's energies favour large dipoles more than r²SCAN's do, so it probably exaggerates differences between layers. The slab's free faces can set its gap. The melt's height is fixed by an assumed volume for each oxide, which the added thickness mostly repeats.", "note": "This is one small glass. Its step scatters from glass to glass by 0.6 to 1.2 V, depending on the layer, so only the mean of many is a prediction. A state's shares are of its weight inside VASP's PAW spheres, and another division would give other shares.", "zero_of_the_shifts": "The blank only adds HfO₂ to HfO₂, which should shift nothing, yet its vacuum step lies 0.26 ± 0.05 V from that of the stack with no layer, for an unknown cause. So the zero of these shifts is unsure by about that much, and those from the blank were mostly more negative than the measured ones.", "threshold_shift_of_all_cells_V": {"mean": -0.302, "standard_error": 0.073, "cells": 128, "mean_from_the_stack_with_no_layer": -0.037}, "r2SCAN": {"vacuum_step_hafnia_less_silica_eV": -1.9, "slab_gap_eV": 4.224, "highest_filled_state_shares": {"O": 0.93, "Si": 0.0, "Hf": 0.03, "Sc": 0.03, "Gd": 0.01}, "lowest_empty_state_shares": {"O": 0.06, "Si": 0.01, "Hf": 0.0, "Sc": 0.92, "Gd": 0.0}, "threshold_shift_V": 0.949, "largest_force_left_eV_per_angstrom": 0.223, "dopants": {"Gd": {"effective_coordination_number": 5.22, "oxygen_bond_angstrom": 2.255, "share_of_its_oxygens_on_Si": 0.44, "share_of_its_oxygens_on_Hf": 0.56}, "Sc": {"effective_coordination_number": 4.65, "oxygen_bond_angstrom": 2.07, "share_of_its_oxygens_on_Si": 0.52, "share_of_its_oxygens_on_Hf": 0.43}}, "Si_O_Si_bridges": 41, "oxygens_on_one_Si": 14, "O_O_bonds": 0}, "structure_from_the_learned_potentials": {"cell_angstrom": [10.5, 10.5, 29.0], "elements": "O O O O Si O O Si O O O Si O O Si O O Si O O O O O O O O O O Si O Si O Si O O Si O Si O O O O Si O Si O O Si O O Si Si Si O O Si O O O O O Si Si O Si Si O Si Si Si O O O O O O O O O O Hf Hf Hf Hf Hf O Hf O O Hf Hf O O O O O O O O Hf O O O Hf Hf O Hf O O Hf Hf O Hf O O Hf O O O O O O Hf O O Hf Hf Hf O O Hf Hf Hf O Hf O O O O O O O O O Sc Sc O O Sc O O O O Gd O O Sc O O O Sc O Gd Sc", "tags": "01000010101100001000110010110110011101110110101010101000111111100011011021212121222121112212122222112212122111122221211112211211211122221111122111111111111111111111", "positions_angstrom": [[1.927, 1.31, 7.847], [8.231, 8.625, 13.065], [3.949, 4.829, 6.076], [0.362, 1.265, 5.726], [1.901, 1.433, 6.214], [4.692, 8.739, 5.592], [5.723, 6.06, 15.352], [2.369, 4.428, 6.206], [9.377, 0.374, 11.657], [0.579, 6.617, 7.65], [8.892, 6.063, 12.456], [7.289, 5.752, 15.753], [9.398, 4.539, 7.427], [5.057, 4.369, 8.277], [8.849, 8.543, 6.272], [2.846, 0.21, 5.7], [3.77, 7.141, 12.087], [0.757, 1.27, 8.964], [10.086, 7.746, 5.55], [2.122, 8.178, 6.071], [8.246, 1.523, 13.928], [8.288, 6.899, 15.324], [7.41, 8.107, 5.639], [7.438, 3.297, 8.652], [0.727, 2.046, 12.205], [5.612, 6.641, 6.886], [4.947, 7.976, 9.851], [1.094, 9.986, 12.829], [5.364, 5.053, 6.846], [0.356, 4.615, 11.474], [4.413, 2.257, 13.229], [6.166, 9.104, 7.71], [8.04, 3.655, 7.175], [5.605, 3.416, 13.327], [9.871, 5.824, 9.428], [8.666, 6.936, 9.05], [9.86, 1.13, 8.159], [0.508, 0.441, 11.753], [4.363, 1.427, 11.837], [0.371, 2.738, 9.723], [2.357, 2.89, 5.652], [8.475, 7.782, 10.445], [8.063, 7.476, 11.991], [6.804, 4.389, 6.365], [10.426, 3.102, 11.249], [1.598, 4.3, 7.662], [5.276, 9.374, 12.04], [5.981, 8.136, 6.402], [6.877, 0.996, 11.653], [1.528, 5.65, 5.451], [5.441, 0.33, 11.302], [9.491, 1.085, 6.572], [6.494, 4.526, 9.228], [8.904, 10.156, 6.12], [3.611, 9.394, 7.898], [0.962, 7.053, 6.132], [3.163, 3.18, 13.671], [1.137, 6.754, 12.745], [7.316, 5.963, 8.876], [1.056, 0.274, 10.202], [6.35, 4.401, 10.809], [8.295, 1.356, 12.331], [5.092, 7.846, 11.476], [8.875, 8.168, 7.846], [4.966, 9.235, 8.789], [0.256, 5.11, 8.165], [6.446, 6.995, 11.956], [0.011, 5.576, 12.749], [3.306, 9.262, 6.298], [2.652, 7.034, 13.299], [5.217, 0.058, 9.718], [8.444, 2.309, 6.352], [2.578, 6.465, 23.487], [9.534, 0.045, 19.839], [2.574, 1.216, 23.49], [2.76, 3.643, 16.147], [6.076, 8.905, 23.545], [6.168, 2.617, 19.639], [4.323, 1.255, 21.535], [4.661, 0.507, 17.716], [9.576, 5.094, 22.015], [4.326, 2.508, 23.119], [0.827, 7.757, 23.117], [5.912, 3.978, 18.117], [7.825, 7.758, 23.117], [0.911, 8.183, 17.799], [0.788, 6.769, 19.38], [6.125, 0.056, 19.847], [7.825, 1.258, 21.535], [0.826, 2.507, 23.118], [0.673, 1.367, 19.477], [2.576, 8.906, 23.549], [4.309, 5.534, 17.796], [0.827, 3.979, 21.729], [0.822, 1.256, 21.533], [2.576, 3.657, 23.547], [9.574, 6.462, 23.487], [7.823, 6.507, 21.532], [6.126, 7.878, 19.533], [2.489, 9.38, 18.213], [6.074, 6.464, 23.487], [9.576, 3.653, 23.54], [7.892, 8.149, 17.783], [2.578, 10.344, 22.02], [9.598, 9.326, 18.015], [6.076, 1.215, 23.49], [6.076, 5.094, 22.016], [7.866, 0.195, 17.807], [9.461, 5.34, 19.737], [7.828, 6.695, 19.297], [4.531, 1.391, 19.508], [7.825, 9.231, 21.729], [6.076, 10.344, 22.02], [9.576, 8.902, 23.541], [6.076, 3.656, 23.544], [7.853, 1.505, 19.346], [4.324, 6.505, 21.53], [9.574, 7.863, 19.551], [4.31, 8.27, 17.859], [2.983, 9.838, 16.294], [6.085, 5.342, 19.807], [4.326, 3.978, 21.73], [4.325, 7.756, 23.117], [6.146, 9.074, 15.937], [1.229, 2.969, 18.504], [7.826, 2.508, 23.118], [6.224, 9.348, 18.005], [3.69, 1.473, 16.086], [4.326, 9.229, 21.731], [2.582, 5.374, 19.881], [2.544, 4.404, 18.032], [4.364, 6.803, 19.416], [9.577, 10.344, 22.018], [0.83, 9.23, 21.731], [2.576, 5.093, 22.017], [7.825, 3.98, 21.728], [2.636, 0.328, 19.793], [4.649, 1.155, 14.43], [3.936, 3.042, 18.64], [2.584, 7.901, 19.672], [9.531, 2.566, 19.596], [9.576, 1.212, 23.49], [0.825, 6.505, 21.533], [0.807, 5.46, 17.827], [4.389, 4.441, 14.949], [7.178, 4.358, 12.546], [0.118, 4.662, 14.032], [7.642, 4.395, 14.874], [8.21, 2.639, 15.67], [8.786, 2.922, 11.742], [7.78, 2.969, 17.731], [5.288, 3.132, 16.342], [2.71, 8.377, 14.189], [4.334, 7.904, 15.646], [10.022, 3.083, 16.198], [9.667, 9.475, 15.924], [9.845, 3.925, 18.113], [3.229, 5.989, 14.406], [7.344, 5.505, 17.425], [1.819, 1.364, 15.287], [8.011, 8.777, 15.06], [0.802, 0.162, 17.912], [1.17, 9.831, 14.956], [1.208, 3.218, 14.863]]}, "structure_after_r2SCAN": {"cell_angstrom": [10.5, 10.5, 29.0], "elements": "O O O O Si O O Si O O O Si O O Si O O Si O O O O O O O O O O Si O Si O Si O O Si O Si O O O O Si O Si O O Si O O Si Si Si O O Si O O O O O Si Si O Si Si O Si Si Si O O O O O O O O O O Hf Hf Hf Hf Hf O Hf O O Hf Hf O O O O O O O O Hf O O O Hf Hf O Hf O O Hf Hf O Hf O O Hf O O O O O O Hf O O Hf Hf Hf O O Hf Hf Hf O Hf O O O O O O O O O Sc Sc O O Sc O O O O Gd O O Sc O O O Sc O Gd Sc", "tags": "01000010101100001000110010110110011101110110101010101000111111100011011021212121222121112212122222112212122111122221211112211211211122221111122111111111111111111111", "positions_angstrom": [[1.927, 1.31, 7.847], [8.293, 8.662, 12.946], [3.949, 4.829, 6.076], [0.362, 1.265, 5.726], [1.901, 1.433, 6.214], [4.692, 8.739, 5.592], [5.818, 5.991, 15.152], [2.369, 4.428, 6.206], [9.36, 0.381, 11.492], [0.579, 6.617, 7.65], [8.927, 6.068, 12.378], [7.38, 5.673, 15.56], [9.398, 4.539, 7.427], [5.057, 4.369, 8.277], [8.849, 8.543, 6.272], [2.846, 0.21, 5.7], [3.807, 7.092, 12.018], [0.757, 1.27, 8.964], [10.086, 7.746, 5.55], [2.122, 8.178, 6.071], [8.271, 1.36, 13.846], [8.374, 6.824, 15.138], [7.41, 8.107, 5.639], [7.438, 3.297, 8.652], [0.685, 1.994, 12.233], [5.612, 6.641, 6.886], [4.956, 7.965, 9.821], [1.006, 9.894, 12.762], [5.364, 5.053, 6.846], [0.369, 4.572, 11.466], [4.375, 2.289, 13.071], [6.166, 9.104, 7.71], [8.04, 3.655, 7.175], [5.586, 3.42, 13.2], [9.882, 5.815, 9.431], [8.68, 6.928, 9.02], [9.86, 1.13, 8.159], [0.482, 0.394, 11.701], [4.325, 1.41, 11.718], [0.377, 2.714, 9.738], [2.357, 2.89, 5.652], [8.483, 7.795, 10.39], [8.095, 7.474, 11.925], [6.804, 4.389, 6.365], [10.418, 3.07, 11.256], [1.598, 4.3, 7.662], [5.276, 9.364, 12.005], [5.981, 8.136, 6.402], [6.849, 1.007, 11.592], [1.528, 5.65, 5.451], [5.427, 0.317, 11.256], [9.491, 1.085, 6.572], [6.497, 4.537, 9.204], [8.904, 10.156, 6.12], [3.611, 9.394, 7.898], [0.962, 7.053, 6.132], [3.115, 3.232, 13.415], [1.157, 6.752, 12.649], [7.33, 5.961, 8.85], [1.089, 0.26, 10.177], [6.335, 4.429, 10.778], [8.283, 1.306, 12.245], [5.117, 7.832, 11.435], [8.875, 8.168, 7.846], [4.966, 9.235, 8.789], [0.256, 5.11, 8.165], [6.478, 7.005, 11.927], [0.032, 5.574, 12.705], [3.306, 9.262, 6.298], [2.668, 7.012, 13.204], [5.224, 0.059, 9.68], [8.444, 2.309, 6.352], [2.698, 6.272, 23.251], [9.654, -0.131, 19.643], [2.694, 1.023, 23.254], [2.888, 3.562, 15.937], [6.196, 8.712, 23.309], [6.249, 2.445, 19.432], [4.443, 1.062, 21.299], [4.956, 0.382, 17.496], [9.697, 4.901, 21.779], [4.446, 2.316, 22.884], [0.947, 7.564, 22.881], [6.033, 3.819, 17.917], [7.945, 7.565, 22.881], [0.999, 7.991, 17.61], [0.879, 6.574, 19.167], [6.236, -0.127, 19.664], [7.945, 1.065, 21.299], [0.946, 2.314, 22.882], [0.786, 1.183, 19.254], [2.697, 8.713, 23.313], [4.42, 5.352, 17.616], [0.948, 3.786, 21.493], [0.942, 1.064, 21.297], [2.697, 3.464, 23.311], [9.695, 6.269, 23.251], [7.943, 6.315, 21.296], [6.228, 7.689, 19.336], [2.558, 9.174, 18.047], [6.194, 6.271, 23.251], [9.696, 3.46, 23.304], [7.991, 7.987, 17.618], [2.699, 10.151, 21.784], [9.687, 9.149, 17.855], [6.196, 1.022, 23.254], [6.196, 4.901, 21.78], [7.975, 0.028, 17.652], [9.583, 5.164, 19.523], [7.93, 6.527, 19.092], [4.666, 1.201, 19.28], [7.946, 9.038, 21.493], [6.196, 10.151, 21.784], [9.697, 8.709, 23.305], [6.197, 3.463, 23.308], [7.959, 1.351, 19.152], [4.444, 6.312, 21.294], [9.683, 7.669, 19.361], [4.405, 8.127, 17.7], [3.114, 9.797, 16.217], [6.203, 5.162, 19.6], [4.446, 3.786, 21.494], [4.446, 7.563, 22.881], [6.254, 8.989, 15.788], [1.361, 2.777, 18.292], [7.947, 2.316, 22.882], [6.333, 9.197, 17.838], [3.804, 1.44, 16.026], [4.446, 9.036, 21.495], [2.708, 5.158, 19.672], [2.655, 4.226, 17.84], [4.476, 6.627, 19.208], [9.698, 10.151, 21.782], [0.95, 9.037, 21.495], [2.697, 4.901, 21.781], [7.946, 3.787, 21.492], [2.766, 0.14, 19.556], [4.628, 1.222, 14.297], [4.023, 2.754, 18.262], [2.68, 7.688, 19.48], [9.654, 2.37, 19.374], [9.696, 1.019, 23.254], [0.945, 6.312, 21.297], [0.939, 5.279, 17.619], [4.447, 4.418, 14.786], [7.207, 4.378, 12.482], [0.157, 4.7, 14.015], [7.729, 4.318, 14.679], [8.237, 2.538, 15.508], [8.775, 2.903, 11.736], [7.881, 2.826, 17.576], [5.471, 3.081, 16.124], [2.765, 8.378, 14.056], [4.426, 7.856, 15.458], [10.084, 2.931, 15.998], [9.74, 9.361, 15.825], [9.967, 3.743, 17.896], [3.241, 5.976, 14.325], [7.431, 5.366, 17.219], [1.958, 1.333, 15.195], [8.095, 8.73, 14.927], [0.894, -0.035, 17.714], [1.227, 9.814, 14.9], [1.301, 3.146, 14.627]]}, "run_times": ["melt and quench of 2 cells with the learned potential PET-MAD, 64 runs (164 atoms): 2,049 to 6,253 s each on 4 vCPUs (AMD EPYC, Intel Xeon).", "r²SCAN relaxation in VASP, 128 runs (164 atoms): 1,185 to 4,456 s each on 16 vCPUs (AMD EPYC, Intel Xeon).", "HSE06 single point in VASP, 4 runs (164 atoms): 1,251 to 1,996 s each on 16 vCPUs (AMD EPYC, Intel Xeon)."]}